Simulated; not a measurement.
{"formula": "CaInAl", "space_group": "Pnma", "property": "electric field gradients and quadrupole couplings", "method": {"name": "r²SCAN", "program": "dft", "known_error": "In our tests on 74 crystals, 83 quadrupole couplings of various elements lay typically 10% from the measured ones, and within 25% four times in five, though small ones can be far off."}, "notes": ["The gradients are for atoms at rest. Vzz is the tensor's principal value of largest size. A coupling is the size of eQVzz/h, for the isotope's tabulated quadrupole moment Q (Stone, IAEA, INDC(NDS)-0833, 2021).", "Spin–orbit coupling is left out, which can move the gradients at and beside In. In our tests it moved some heavy elements' by next to nothing, and Bi's in Bi₂Se₃ by over half."], "caution": "Some of these results are doubtful; see the notes after them.", "structure": {"cell": {"a": 7.615, "b": 4.764, "c": 8.183}, "sites": [["Ca", "4c", 0.0001, 0.25, 0.2081], ["In", "4c", 0.1995, 0.25, 0.5884], ["Al", "4c", 0.3107, 0.25, 0.912]], "relaxed_in": "r²SCAN", "starting_structure": "a calculated one from the Alexandria database"}, "values": {"sites": {"Ca": {"Vzz_1e21_V_per_m2": 0.51, "asymmetry": 0.38, "isotope": "43Ca", "quadrupole_coupling_size_MHz": 0.503, "highest_NQR_line_MHz": 0.106}, "In": {"Vzz_1e21_V_per_m2": 3.79, "asymmetry": 0.34, "isotope": "115In", "quadrupole_coupling_size_MHz": 70.8, "highest_NQR_line_MHz": 11.7}, "Al": {"Vzz_1e21_V_per_m2": 1.04, "asymmetry": 0.31, "Vzz_axis": "at 57° to its shortest bond (to In)", "isotope": "27Al", "quadrupole_coupling_size_MHz": 3.67, "highest_NQR_line_MHz": 1.08}}}, "ground_state": {"method": "r²SCAN", "program": "dft", "energy_above_hull_meV_per_atom": 51, "magnetic_order": "none"}, "notes_on_the_results": {"notes": ["By Löwdin's projections, Al's p orbital along the axis of Vzz holds 0.71 electrons, and the two across it 0.78 each on average. These counts move charge from anions to cations, so they compare only between sites with like neighbours, and to about 0.03 electron. In our tests an imbalance of under 0.2 electron followed the gradient poorly.", "At Ca and In, a coarser mesh of k-points may change the gradient by up to a quarter, or by 0.04 × 10²¹ V/m² where it is small."]}, "run_times": {"this_property": ["r²SCAN single point with electric field gradients, 2 runs (12 atoms): 8 s (320 k-points) and 14 s (648 k-points) on 16 vCPUs (AMD EPYC).", "r²SCAN single point (12 atoms, 320 k-points): 11 s on 16 vCPUs (AMD EPYC).", "Together these used 8.8 vCPU-minutes."]}}